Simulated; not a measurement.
{"formula": "WFeSi", "space_group": "F-43m", "property": "lattice thermal conductivity", "of": {"temperature_K": 600}, "method": {"name": "the phonons' Boltzmann equation with three-phonon, four-phonon and isotope scattering, and wave-like tunnelling between branches, on forces from r²SCAN", "program": "The DFT code, phono3py 4.13 and FourPhonon 1.3, with our own scripts for the force constants", "known_error": "In our test of r²SCAN near 300 K on 44 crystals that are bonded in three dimensions, it lay typically 13% above single crystals' measured values and 50% above polycrystals', and one in ten was off by a factor of 2."}, "notes": ["The conductivity is a mean over directions, for the perfect lattice as it is at 0 K, whether or not that survives to this temperature.", "The force constants were fitted to the forces in 78 randomly displaced supercells, without the long-range forces of Born charges, for which the crystal's gap in r²SCAN is too narrow.", "The strongest bonds set the cubic forces' share, which says little of a loosely held atom.", "The carriers' medians are weighted by the heat that each mode carries, and that of the free path needn't be the product of the other two. These medians follow whichever modes still carry the heat, so more scattering can raise them.", "Branches are counted from the lowest at each wavevector.", "The phonons' mesh has 4,913 wavevectors, and a listed mode's share of the heat is that of all its equivalent wavevectors together. The modes nearest Γ also stand for the longer waves that the mesh misses, so their shares, and those of the lowest frequencies, depend on the mesh.", "Tunnelling between branches is in the conductivity, and is left out of the shares of the heat and of the medians.", "The grains' walls are taken to scatter every phonon.", "The crystal is taken as perfectly ordered, and any mixing of its elements on one kind of site, as in a solid solution, would usually lower the conductivity, and greatly if their masses differ widely.", "Wavevectors q are in the reciprocal axes of the conventional cell.", "The values leave out spin–orbit coupling.", "The remaining notes are on the crystal's structure and ground state.", "r²SCAN puts the magnetic metals Cr, Fe and Co too low in energy beside many of their compounds, so one that has been made can seem unstable, most of all where that element is among its competing phases.", "In an intermetallic compound, boride, carbide or silicide of a transition metal, the gap in r²SCAN can be too wide as well as too narrow."], "values": {"conductivity_W_per_m_K": 18, "isotopically_pure_conductivity_W_per_m_K": 18, "conductivity_in_100_nm_grains_W_per_m_K": 10, "frequency_below_which_heat_is_carried_in_100_nm_grains_cm-1": {"50%": 116, "90%": 333}, "percent_of_heat_by_the_lowest_three_branches_in_100_nm_grains": 84, "lattice_thermal_diffusivity_mm2_per_s": 6.2, "isochoric_heat_capacity_MJ_per_m3_K": 2.85, "heat_carriers": {"median_free_path_nm": 58, "median_speed_km_per_s": 3.3, "median_lifetime_ps": 15, "percent_of_heat_capacity_that_carries_half_the_heat": 1.6}, "frequency_below_which_heat_is_carried_cm-1": {"50%": 88, "90%": 191}, "percent_of_heat_by_frequency_cm-1": {"0 to 50": 22, "50 to 100": 35, "100 to 150": 26, "150 to 200": 7, "200 to 250": 0, "250 to 300": 2, "300 to 350": 5, "over 350": 3}, "percent_of_heat_by_branch": {"1": 27, "2": 29, "3": 34, "4": 1, "5": 2, "6": 5, "7 to 9": 3}, "modes_that_carry_the_most_heat": [{"branch": 3, "at": "q = (1/17, 1/17, 1/17)", "equivalent_wavevectors": 8, "frequency_cm-1": 41, "speed_km_per_s": 6.4, "lifetime_ps": 83, "percent_of_heat": 5.7}, {"branch": 3, "at": "q = (3/17, 1/17, 1/17)", "equivalent_wavevectors": 24, "frequency_cm-1": 75, "speed_km_per_s": 5.8, "lifetime_ps": 30, "percent_of_heat": 3.6}, {"branch": 3, "at": "q = (2/17, 2/17, 0)", "equivalent_wavevectors": 12, "frequency_cm-1": 65, "speed_km_per_s": 6.0, "lifetime_ps": 44, "percent_of_heat": 3.1}, {"branch": 2, "at": "q = (1/17, 1/17, 1/17)", "equivalent_wavevectors": 8, "frequency_cm-1": 22, "speed_km_per_s": 3.6, "lifetime_ps": 120, "percent_of_heat": 2.6}, {"branch": 1, "at": "q = (1/17, 1/17, 1/17)", "equivalent_wavevectors": 8, "frequency_cm-1": 22, "speed_km_per_s": 3.6, "lifetime_ps": 120, "percent_of_heat": 2.6}, {"branch": 3, "at": "q = (2/17, 0, 0)", "equivalent_wavevectors": 6, "frequency_cm-1": 46, "speed_km_per_s": 6.3, "lifetime_ps": 46, "percent_of_heat": 2.1}, {"branch": 3, "at": "q = (3/17, 3/17, 1/17)", "equivalent_wavevectors": 24, "frequency_cm-1": 96, "speed_km_per_s": 5.3, "lifetime_ps": 20, "percent_of_heat": 1.8}, {"branch": 2, "at": "q = (4/17, 2/17, 0)", "equivalent_wavevectors": 24, "frequency_cm-1": 57, "speed_km_per_s": 3.4, "lifetime_ps": 47, "percent_of_heat": 1.8}], "heat_capacity_weighted_anharmonic_linewidth_percent_of_frequency": 0.69, "cubic_forces_at_classical_thermal_displacements_percent_of_harmonic": 13, "four_phonon_percent_of_heat_carrying_phonons_scattering": 3, "tunnelling_percent_of_conductivity": 1}, "structure": {"cell": {"a": 5.512}, "sites": [["W", "4a", 0, 0, 0], ["Fe", "4c", 0.25, 0.25, 0.25], ["Si", "4b", 0.5, 0.5, 0.5]], "relaxed_in": "r²SCAN", "starting_structure": "a calculated one from the Materials Project"}, "ground_state": {"method": "r²SCAN", "program": "dft", "energy_above_hull_meV_per_atom": 97, "magnetic_order": "none"}, "notes_on_the_results": {"notes": ["The conductivity would be 4% higher without four-phonon scattering, and 2% lower in the relaxation-time approximation.", "Our own correction for the longest sound waves, which phono3py's mesh samples poorly, gives 9% of the conductivity.", "By the fitted force constants, the lowest optical mode at Γ is 267 cm⁻¹, with 38% of its kinetic energy on Fe, 31% on W and 31% on Si; and the lowest mode of the waves that double the cell, at L, is 136 cm⁻¹, moving the atoms mostly across the wavevector, with 87% of its kinetic energy on W and 12% on Fe. A mode can be low because its atoms are heavy, so these shares needn't show which atom is held most loosely.", "A separate calculation of its harmonic spectrum, by frozen waves, found no imaginary mode at its own wavevectors.", "The remaining notes are on the crystal's structure and ground state.", "The crystal lies 97 meV per atom above another structure of this formula, one from our own calculations in space group Cmcm."]}, "run_times": {"this_property": ["Drawing of randomly displaced supercells: 1 s on 4 vCPUs (AMD EPYC).", "r²SCAN single point, 78 runs: from 6 s (18 atoms, 84 k-points) to 70 s (30 atoms, 105 k-points) on 16 vCPUs, summing to 31 min.", "r²SCAN single point, 4 runs (18 atoms, 4×4×4 k-mesh): 35 to 47 s each on 4 vCPUs (Intel Xeon), summing to 2.8 min.", "phono3py and FourPhonon, phonon Boltzmann transport with three-phonon scattering and randomly sampled four-phonon processes, after a fit of force constants to given forces (3 atoms, 4,913 three-phonon q-points): 78 s on 16 vCPUs (AMD EPYC).", "Together these used 8.9 vCPU-hours."]}}